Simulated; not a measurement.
{"material": "amorphous Si₉₁La₉ oxide", "nominal_atomic_percent": {"La": 3.05, "O": 66.16, "Si": 30.8}, "how_its_cells_were_made": "The learned potential PET-MAD-S 1.6 cooled 6 melts of about 100 atoms (starting temperature 4000 to 4400 K) at 88 to 97 K/ps, with its pressure corrected to DFT's, to 45% of their starting temperature, and then to 300 K in a few ps. VASP, in r²SCAN+rVV10 without spin, then relaxed each glass's atoms and volume at 0 K. Springs kept the hot anions from pairing. So fast a quench leaves more disorder than a real glass has, and the composition may really crystallise or unmix.", "cell": "Number 1 of 6. One cell's values scatter about the glass's.", "atoms_in_the_cell": {"La": 4, "O": 68, "Si": 31}, "structure": {"method": "A learned potential's quench, last relaxed in r²SCAN+rVV10 by our DFT code.", "cubic_cell_side_angstrom": 11.55, "positions_angstrom": {"La": [[10.43, 4.08, 1.19], [9.5, 6.25, 9.55], [1.55, 1.35, 2.77], [9.74, 0.5, 1.85]], "O": [[9.23, 9.57, 3.82], [9.98, 6.56, 5.11], [1.68, 10.95, 9.77], [3.62, 3.35, 6.65], [5.74, 11.13, 0.93], [11.55, 5.58, 10.29], [7.61, 1.0, 4.03], [5.13, 0.21, 4.64], [11.14, 2.88, 3.22], [4.83, 4.75, 1.87], [9.29, 4.12, 10.41], [3.67, 10.79, 2.58], [4.73, 3.75, 9.0], [2.46, 7.81, 6.47], [6.7, 10.06, 3.49], [9.52, 0.3, 7.15], [5.36, 6.65, 0.23], [11.07, 10.16, 5.56], [4.53, 9.08, 7.23], [2.4, 4.73, 10.55], [6.14, 4.15, 11.17], [3.25, 0.06, 0.17], [7.25, 10.71, 5.91], [5.72, 1.64, 10.13], [8.21, 2.45, 6.75], [2.5, 0.48, 4.58], [4.04, 4.25, 4.27], [5.19, 10.68, 9.24], [6.92, 0.53, 8.0], [0.67, 0.37, 0.62], [8.99, 7.04, 0.15], [1.29, 1.13, 7.87], [9.75, 6.28, 2.48], [10.8, 4.14, 5.66], [0.26, 5.4, 3.58], [3.89, 2.9, 11.43], [10.96, 2.29, 9.24], [1.6, 3.26, 4.7], [11.4, 8.17, 3.64], [8.56, 1.81, 9.27], [7.71, 3.71, 4.61], [8.55, 5.06, 6.75], [1.9, 6.35, 8.5], [3.44, 2.47, 2.44], [8.6, 2.67, 2.3], [6.15, 4.11, 6.8], [5.96, 2.74, 3.0], [1.22, 3.33, 0.93], [8.37, 10.5, 1.21], [2.3, 10.37, 7.2], [1.28, 3.84, 8.47], [1.83, 1.97, 10.32], [9.17, 9.25, 7.08], [4.14, 9.08, 0.53], [7.67, 7.81, 2.57], [2.16, 5.37, 5.91], [4.97, 8.12, 9.68], [7.41, 11.2, 10.46], [4.22, 5.81, 7.38], [7.4, 5.48, 1.5], [6.88, 8.9, 7.95], [7.47, 8.25, 5.27], [10.73, 6.06, 7.63], [9.97, 2.01, 0.08], [3.52, 9.64, 4.92], [11.39, 10.38, 8.11], [11.38, 10.86, 3.08], [6.69, 8.88, 11.5]], "Si": [[10.28, 10.43, 6.94], [7.08, 10.42, 0.3], [4.54, 3.51, 2.88], [6.66, 11.32, 4.52], [4.7, 4.25, 7.47], [1.29, 11.08, 8.21], [0.14, 3.91, 4.33], [1.8, 0.33, 11.08], [7.62, 3.84, 6.21], [7.49, 2.57, 3.45], [6.3, 0.29, 9.48], [4.21, 10.64, 1.07], [8.42, 6.76, 1.6], [5.25, 8.17, 11.29], [7.77, 8.87, 3.77], [1.3, 5.2, 9.45], [10.85, 9.69, 4.01], [2.35, 3.35, 11.38], [10.08, 5.47, 6.32], [5.14, 3.11, 10.42], [10.78, 6.67, 3.72], [9.65, 2.57, 10.15], [5.39, 9.21, 8.56], [7.63, 9.26, 6.55], [5.93, 5.25, 0.82], [8.35, 1.24, 7.77], [3.7, 11.08, 4.21], [2.69, 6.35, 7.09], [2.88, 4.02, 5.36], [0.95, 2.33, 8.88], [3.16, 9.25, 6.43]]}}, "density": {"method": "The volume that VASP's r²SCAN+rVV10 gave after the learned potential's quench.", "known_error": "It was 4% from the measured density (root mean square) in 45 oxide glasses and dense films.", "g_per_cm3": 2.71}, "thermal_conductivity": {"method": "Calculated by the harmonic theory of Allen and Feldman, in r²SCAN+rVV10 without spin, by our plane-wave PAW DFT code. That relaxed the cell's atoms again at its volume, to 0.003 eV/Å, and found its force constants by perturbation theory, at 500 eV and Γ. They were interpolated to 4×4×4 wavevectors, with the long-ranged forces of the Born charges. A mode's diffusivity sums its couplings to the others by the heat flux, and we gave that sum's delta function a Gaussian's standard deviation of 1.4 meV, which is four spacings of the lower half of the modes. The modes have Bose–Einstein statistics, and the structure is frozen at every temperature. Anharmonicity, the long free paths of sound waves, any electrons' heat and a film's interfaces are left out.", "known_error": "It usually reads low, and it failed its check on films. For about 55 bulk oxide glasses at room temperature, it gave a median 0.8 of the measured value, and 0.65 to 1.1 for eight in ten. About a quarter of those were measured as diffusivities, which we multiplied by our own heat capacities. For 19 oxide and nitride films the median was 0.8 too, but that range was 0.5 to 1.6, and it predicted the changes between one laboratory's films no better than assuming none. In–Zn and In–Ga–Zn oxides read 0.45 to 0.75, and no oxide of Hf or Zr could be checked. Other temperatures are nearly unchecked, and the cold values can be much lower still, as Si₃N₄'s was at 100 K.", "cautions": ["Some of these results are doubtful; see the notes after them."], "at_300_k_w_per_m_k": 0.79, "along_x_y_and_z_at_300_k_w_per_m_k": [0.731, 0.726, 0.912], "by_temperature_w_per_m_k": {"100 K": 0.416, "150 K": 0.558, "200 K": 0.659, "250 K": 0.733, "300 K": 0.79, "400 K": 0.87, "500 K": 0.921, "600 K": 0.955}, "notes_on_the_results": {"cautions": ["In this cell, some interpolated modes away from Γ are imaginary, and are left out."]}}, "dielectric_response": {"method": "Perturbation theory in r²SCAN+rVV10 by our DFT code, on a shifted 2×2×2 mesh, with the ions' part from the harmonic modes at Γ. One soft mode can dominate that part in a cell.", "known_error": "These weren't themselves checked against measurements. In 356 oxide cells both constants were a median 2% above those of a method in VASP, whose static constant erred by about 25% against measured oxides. That one was 1.6 to 1.8 times too high for five of nine films with much La or Zr, and only 0.4 to 0.6 of the four highest measured constants, those of Nb₂O₅, SrTa₂O₆, LaLuO₃ and a bismuth borate.", "electronic_dielectric_constant": 2.35, "static_dielectric_constant": 6.12, "mean_born_charges_e": {"La": 3.71, "O": -1.69, "Si": 3.24}}, "run_times": ["r²SCAN+rVV10 relaxation, perturbation theory with a field and Allen–Feldman sums in our DFT code (103 atoms): 492 s on 16 vCPUs (AMD EPYC)."]}